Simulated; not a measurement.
{"formula": "Ca2SnO4", "space_group": "Pbam", "property": "quasiparticle band gap", "method": {"name": "G₀W₀ from r²SCAN, without phonons or spin–orbit coupling, but for the values that name the coupling", "program": "dft", "known_error": "In our tests on 25 oxides such as SnO₂, CaO and LaAlO₃, G₀W₀ from r²SCAN missed 12 measured band gaps by 0.4 eV on average, either way, and lay 0.3 above 13 edges of absorption."}, "notes": ["For the gap with spin–orbit coupling, each band edge is moved as the coupling moves it in r²SCAN.", "Excitons absorb light below this gap: by some tens of meV in a covalent semiconductor, by up to several tenths of an eV in an oxide, and by 1 to 4 eV where molecular ions or separate groups, such as NO₂⁻ or VO₄³⁻, hold them.", "The DFT code gives the quasiparticle levels, and our own scripts extrapolate them in plane waves and k-points and interpolate them onto a denser mesh of k-points.", "Coordinates of k are in the reciprocal axes of the conventional cell."], "caution": "Some of these results are doubtful; see the notes after them.", "values": {"band_gap_eV": 5.17, "gap_type": "indirect, but nearly direct", "valence_top_at": "zone-boundary point k = (0, 0, 0.5)", "conduction_bottom_at": "Γ", "least_direct_gap_eV": 5.2, "least_direct_gap_at": "Γ", "numerical_error_eV": 0.08, "quasiparticle_weight_at_valence_top": 0.78, "quasiparticle_weight_at_conduction_bottom": 0.84, "gap_between_the_same_states_in_r²SCAN_eV": 3.58, "gap_between_the_same_states_with_bare_exchange_eV": 12.2, "band_gap_with_spin_orbit_eV": 5.17, "least_direct_gap_with_spin_orbit_eV": 5.2}, "measured": ["Measured: band gap 5.05 eV."], "structure": {"cell": {"a": 5.745, "b": 9.714, "c": 3.266}, "sites": [["Ca", "4g", 0.0703, 0.3183, 0], ["Sn", "2b", 0, 0, 0.5], ["O", "4g", 0.2274, 0.0484, 0], ["O", "4h", 0.1356, 0.8072, 0.5]], "relaxed_in": "r²SCAN", "starting_structure": "a measured one from the Crystallography Open Database"}, "ground_state": {"method": "r²SCAN", "program": "dft", "energy_above_hull_meV_per_atom": 0, "band_gap_eV": 3.52, "band_gap_with_spin_orbit_eV": 3.53, "magnetic_order": "none"}, "notes_on_the_results": {"notes": ["Other k-points, in another valley or along a flat band, lie so near an edge in energy that whether the gap is direct is too close to tell.", "In r²SCAN the valence-band top is at Γ, where G₀W₀'s band is too near its own top to tell which is higher.", "On 30 k-points, with the screening and the empty bands cut off at 100 eV, G₀W₀'s gap is an unconverged 4.76 eV. Extrapolating the mesh, from 18 and 30 points, changes that by −0.02 eV. Extrapolating the basis, by runs with harder PAW files and cutoffs of up to 260 eV on a coarser mesh, and by a remainder that is fitted to higher cutoffs in small cells, changes it by +0.42 eV. An edge lies between the mesh's points, where the correction is interpolated. The numerical error is about ±0.08 eV, mostly from the basis.", "Spin–orbit coupling changes r²SCAN's gap by under 0.02 eV."]}, "run_times": {"this_property": ["G₀W₀@r²SCAN quasiparticle energies with their ground state, 5 runs (14 atoms): from 29 s (4 k-points, 472 bands, 100 eV screening cutoff) to 5.7 min (30 k-points, 472 bands, 100 eV screening cutoff) on 4 vCPUs (AMD EPYC), summing to 12 min.", "G₀W₀@r²SCAN quasiparticle energies with their ground state (14 atoms, 4 k-points, 1,801 bands, 260 eV screening cutoff): 5.5 min on 16 vCPUs (Intel Xeon).", "r²SCAN single point with band energies (14 atoms, 60 k-points, bands at 16 k-points): 5 s on 4 vCPUs (AMD EPYC).", "r²SCAN+SOC single point with band energies (14 atoms, 60 k-points, with a search for the band edges): 3.0 min on 16 vCPUs (Intel Xeon).", "Together these used 3.1 vCPU-hours."]}}